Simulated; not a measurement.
{"formula": "U4Tc7Si6", "space_group": "Im-3m", "property": "plasma frequency and Fermi velocity", "method": {"name": "r²SCAN", "program": "The DFT code and BoltzTraP2 26.3.1", "known_error": "In our tests on 28 metals, its plasma frequencies missed the measured ones by 13% in the median and were mostly too high, most of all in the magnets Fe and FeSn, at 1.7 and 2.6 times the measured."}, "notes": ["BoltzTraP2 interpolated the bands from 47 irreducible k-points. The sums over the Fermi surface are at 300 K, without spin–orbit coupling. The plasma frequency is Drude's, unscreened. All electrons are taken to have one mean free path λ, which isn't calculated. Correlations that make electrons heavier are left out.", "In reality an actinide's 5f bands are much changed by spin–orbit coupling and by correlation, which are left out, so these figures are only a rough guide wherever those bands reach the Fermi level.", "These are the figures of the magnetic order that is given, and can change much with that order.", "The remaining notes are on the crystal's structure and ground state.", "A partly filled 5f shell has several states in r²SCAN, and a calculation can end in one that is up to 0.1 eV per atom above the lowest, with another gap and another ranking of the magnetic orders. In our tests, r²SCAN's volumes for metals with moments on uranium ran from 4% too small to 7% too large.", "DFT can miss strong correlation in the 5f bands of uranium, so the real states at the Fermi level may be quite different.", "r²SCAN can give a metal moments that are too large, or that the real one lacks, and can choose the wrong order."], "caution": "The crystal's structure or ground state is in some doubt; see the notes after the results.", "structure": {"cell": {"a": 8.198}, "sites": [["U", "8c", 0.25, 0.25, 0.25], ["Tc", "2a", 0, 0, 0], ["Tc", "12d", 0.25, 0, 0.5], ["Si", "12e", 0.3123, 0, 0]], "relaxed_in": "r²SCAN", "starting_structure": "a calculated one from the Materials Project"}, "values": {"plasma_frequency_eV": 2.27, "rms_fermi_velocity_1e5_m_per_s": 2.77, "resistivity_times_mean_free_path_1e-16_ohm_m2": 31.1, "spin_polarisation_of_current_percent": -59}, "ground_state": {"method": "r²SCAN", "program": "dft", "energy_above_hull_meV_per_atom": 0, "magnetic_order": "ferromagnetic"}, "notes_on_the_results": {"notes": ["The mean plasma frequency is 1.02 eV for the majority spin and 2.02 eV for the minority spin, which add in squares. In these sums the two spins have 0.22 and 0.19 states per eV and atom, with root-mean-square velocities of 1.71 and 3.64 × 10⁵ m/s. With one relaxation time, the current's spin polarisation is 59%, in favour of the minority spin.", "The remaining notes are on the crystal's structure and ground state.", "The ground state's moments on uranium are the spins alone, without the orbital moments that spin–orbit coupling brings. The real moments on uranium, and their order, may be quite different, and in many such metals they vanish.", "Spin–orbit coupling takes the ground state's density of states at the Fermi level from 0.49 to 0.72 per eV per atom. So large a change may come from a sharp peak, and is then unreliable.", "Spin–orbit coupling takes the ground state's largest spin moment from 0.98 to 0.58 μB."]}, "run_times": {"this_property": ["r²SCAN single point with band energies, 3 runs (17 atoms, 8×8×8 k-mesh, spin-polarised): from 45 s (bands at 20 k-points) to 1.7 min (bands at 320 k-points) on 16 vCPUs (AMD EPYC), summing to 3.5 min.", "BoltzTraP2, band interpolation and Boltzmann transport, 2 runs (17 atoms, 22 bands): 7 s (20 irreducible k-points) and 7 s (47 irreducible k-points) on 4 vCPUs (AMD EPYC).", "Together these used 56 vCPU-minutes."]}}